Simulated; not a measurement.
{"formula": "C12H16F4O4", "space_group": "P-1", "property": "effective masses", "method": {"name": "r²SCAN+rVV10 without spin–orbit coupling or phonons, as the bare bands' conductivity masses, averaged over each edge's carriers at 300 K", "program": "The DFT code and BoltzTraP2 26.3.1"}, "notes": ["A carrier's mass is the harmonic mean over directions.", "The distance to the next band is the least at one k-point, among the states within 0.1 eV of the edge.", "A density-of-states mass gives the effective density of states at 300 K, and can lie under the conductivity mass where a band isn't parabolic.", "Values are capped at 50 mₑ. A heavier mass is only rough, and the interpolation's noise can make it far too light.", "Coordinates of k are in the reciprocal axes of the conventional cell.", "The remaining notes are on the crystal's structure and ground state.", "In a crystal of molecules, the gap in r²SCAN+rVV10 was typically 35 to 45% narrower than by G₀W₀ in our tests."], "values": {"electron_mass_mₑ": 4.5, "electron_masses_by_direction_mₑ": {"at 15° from [111]": 2.1, "at 14° from [1−11]": 5.1, "at 26° from a": "over 50"}, "electron_density_of_states_mass_mₑ": 7.0, "effective_density_of_conduction_states_at_300_K_per_cm3": 4.7e+20, "conduction_bottom_at": "zone-boundary point k = (0, 0.5, 0)", "distance_to_the_next_conduction_band_eV": 0.14, "hole_mass_mₑ": 32, "hole_masses_by_direction_mₑ": {"at 19° from [111]": 18, "at 13° from [11−1]": 39, "at 15° from [1−10]": "over 50"}, "hole_density_of_states_mass_mₑ": 16, "effective_density_of_valence_states_at_300_K_per_cm3": 1.6e+21, "valence_top_at": "zone-boundary point k = (0.5, −0.5, 0)", "distance_to_the_next_valence_band_eV": 0.19}, "structure": {"cell": {"a": 5.757, "b": 6.029, "c": 9.369, "alpha": 96.46, "beta": 101.67, "gamma": 108.11}, "sites": [["C", "2i", 0.002, 0.4233, 0.1458], ["C", "2i", 0.0977, 0.7697, 0.7673], ["C", "2i", 0.1171, 0.3215, 0.0313], ["C", "2i", 0.2099, 0.4973, 0.9331], ["C", "2i", 0.2, 0.6305, 0.2616], ["C", "2i", 0.3987, 0.2424, 0.5709], ["H", "2i", 0.0295, 0.838, 0.0379], ["H", "2i", 0.0404, 0.1507, 0.2789], ["H", "2i", 0.271, 0.2679, 0.0871], ["H", "2i", 0.2861, 0.4172, 0.8519], ["H", "2i", 0.2327, 0.295, 0.5603], ["H", "2i", 0.3617, 0.6555, 1.0006], ["H", "2i", 0.3625, 0.0678, 0.6002], ["H", "2i", 0.4615, 0.2419, 0.4689], ["O", "2i", 0.1699, 0.8135, 0.3057], ["O", "2i", 0.4082, 0.5801, 0.3115], ["F", "2i", 0.1778, 0.6785, 0.6527], ["F", "2i", 0.305, 0.9489, 0.8558]], "relaxed_in": "r²SCAN+rVV10", "starting_structure": "a measured one from the Crystallography Open Database"}, "ground_state": {"method": "r²SCAN+rVV10", "program": "dft", "energy_above_hull_meV_per_atom": 214, "magnetic_order": "none"}, "notes_on_the_results": {"notes": ["Electrons, whose edge lies at the zone-boundary point k = (0, 0.5, 0): 2.12 mₑ at 15° from [111], 5.11 at 14° from [1−11] and 200 at 26° from a, with a harmonic mean of 4.47. Their density-of-states mass, with all bands and valleys, is 7.00 mₑ. At the edge's own wavevector, the next band lies 0.35 eV higher. Among the states within 0.1 eV of the edge, that vertical distance falls to about 0.14 eV.", "Holes, whose edge lies at the zone-boundary point k = (0.5, −0.5, 0): 17.6 mₑ at 19° from [111], 39.1 at 13° from [11−1] and 81 at 15° from [1−10], with a harmonic mean of 31.7. Their density-of-states mass, with all bands and valleys, is 16.2 mₑ. At the edge's own wavevector, the next band lies 0.29 eV lower. Among the states within 0.1 eV of the edge, that vertical distance falls to about 0.19 eV.", "The remaining notes are on the crystal's structure and ground state.", "Its volume ends 10% smaller than in the measured structure from which it began. The calculation leaves out thermal and zero-point expansion."], "on_the_method": {"known_error": "We have no test on crystals of molecules or on bands as narrow as its electrons' and holes', whose masses depend strongly on the functional, and whose real carriers often hop as small polarons."}}, "run_times": {"this_property": ["r²SCAN+rVV10 single point with band energies, 6 runs (36 atoms, 40 k-points): from 7 s (bands at 1 k-point) to 21 s (bands at 320 k-points) on 16 vCPUs (AMD EPYC), summing to 84 s.", "BoltzTraP2, band interpolation and Boltzmann transport (36 atoms, 4 bands, 479 irreducible k-points): 9 s on 4 vCPUs (AMD EPYC).", "Together these used 23 vCPU-minutes."]}}